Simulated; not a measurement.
{"formula": "ScPdSi", "space_group": "Pnma", "property": "plasma frequency and Fermi velocity", "method": {"name": "r²SCAN", "program": "The DFT code and BoltzTraP2 26.3.1", "known_error": "In our tests on 28 metals, its plasma frequencies missed the measured ones by 13% in the median and were mostly too high, most of all in the magnets Fe and FeSn, at 1.7 and 2.6 times the measured."}, "notes": ["BoltzTraP2 interpolated the bands from 1176 irreducible k-points. The sums over the Fermi surface are at 300 K, without spin–orbit coupling. The plasma frequency is Drude's, unscreened. All electrons are taken to have one mean free path λ, which isn't calculated. Correlations that make electrons heavier are left out."], "structure": {"cell": {"a": 6.574, "b": 4.069, "c": 7.415}, "sites": [["Sc", "4c", 0.0087, 0.25, 0.1939], ["Pd", "4c", 0.1709, 0.25, 0.5729], ["Si", "4c", 0.2829, 0.25, 0.8928]], "relaxed_in": "r²SCAN", "starting_structure": "a calculated one from the Materials Project"}, "values": {"plasma_frequency_eV": 3.15, "rms_fermi_velocity_1e5_m_per_s": 3.56, "resistivity_times_mean_free_path_1e-16_ohm_m2": 18.5, "lowest_plasma_frequency_eV": 2.35, "highest_plasma_frequency_eV": 4.26, "resistivity_times_mean_free_path_along_best_axis_1e-16_ohm_m2": 9.87, "resistivity_times_mean_free_path_along_worst_axis_1e-16_ohm_m2": 35.5}, "ground_state": {"method": "r²SCAN", "program": "dft", "energy_above_hull_meV_per_atom": 0, "magnetic_order": "none"}, "notes_on_the_results": {"notes": ["The plasma frequency is 4.26 eV along b, 2.47 along a and 2.35 along c, with a root mean square of 3.15.", "The resistivity times λ is 9.87 × 10⁻¹⁶ Ω m² along b, 30.4 along a and 35.5 along c, with a harmonic mean of 18.5."]}, "run_times": {"this_property": ["r²SCAN single point with band energies, 7 runs (12 atoms, 224 k-points): from 6 s (bands at 75 k-points) to 69 s (bands at 1,176 k-points) on 16 vCPUs (AMD EPYC), summing to 2.4 min.", "BoltzTraP2, band interpolation and Boltzmann transport, 4 runs (12 atoms, 6 bands): from 3 s (75 irreducible k-points) to 8 s (1,176 irreducible k-points) on 4 vCPUs (Intel Xeon), summing to 18 s.", "Together these used 40 vCPU-minutes."]}}